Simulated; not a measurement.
{"formula": "FePtInO6", "space_group": "P4_2nm", "property": "effective masses", "method": {"name": "r²SCAN+U without spin–orbit coupling or phonons, as the bare bands' conductivity masses, averaged over each edge's carriers at 300 K", "program": "The DFT code and BoltzTraP2 26.3.1"}, "notes": ["A carrier's mass is the harmonic mean over directions.", "The distance to the next band is the least at one k-point, among the states within 0.1 eV of the edge.", "Spin–orbit coupling on its heavy atoms can change the masses markedly.", "The moments are held in their order, which a real crystal may have lost at 300 K. Another order, even of nearly the same energy, can halve or double a heavy mass.", "These masses can depend strongly on the U, and with the same U two codes differed by a quarter in one of our tests. Real carriers in such a crystal may hop as small polarons, which are left out.", "The remaining notes are on the crystal's structure and ground state.", "The magnetic orders were compared without spin–orbit coupling, which is strong on Pt, and can change which is lowest.", "r²SCAN+U can choose the wrong magnetic order, or give one to a crystal that really has none."], "caution": "Some of these results are doubtful; see the notes after them.", "values": {"electron_mass_mₑ": 2.6, "electron_masses_by_direction_mₑ": {"in the ab plane": 1.8, "along c": 18}, "electron_density_of_states_mass_mₑ": 5.6, "effective_density_of_conduction_states_at_300_K_per_cm3": 3.4e+20, "distance_to_the_next_conduction_band_of_its_spin_eV": 0.06, "hole_mass_mₑ": 3.8, "hole_masses_by_direction_mₑ": {"in the ab plane": 3.7, "along c": 4.1}, "hole_density_of_states_mass_mₑ": 8.0, "effective_density_of_valence_states_at_300_K_per_cm3": 5.6e+20, "distance_to_the_next_valence_band_of_its_spin_eV": 0.0}, "structure": {"cell": {"a": 4.652, "c": 9.524}, "sites": [["Fe", "2a", 0, 0, 0], ["Pt", "2a", 0, 0, 0.3323], ["In", "2a", 0, 0, 0.6646], ["O", "4c", 0.1818, 0.1818, 0.1676], ["O", "4c", 0.1998, 0.1998, 0.4866], ["O", "4c", 0.2098, 0.2098, 0.8384]], "relaxed_in": "r²SCAN+U (U = 2.5 eV on Fe)", "starting_structure": "a calculated one from the Alexandria database"}, "ground_state": {"method": "r²SCAN+U", "program": "dft", "energy_above_hull_meV_per_atom": 189, "magnetic_order": "antiferromagnetic"}, "notes_on_the_results": {"notes": ["The gap of these bands, 0.21 eV, is well under HSE06's, 0.84, but HSE06 can overstate the gaps of such compounds, so either may be the nearer.", "The real crystal may be a metal, without these band edges.", "The magnetic cell is twice as large as the crystal's primitive cell. That folds the bands, so the next band can be the same one, brought from another wavevector.", "The remaining notes are on the crystal's structure and ground state.", "The ground state's band edges weren't searched for again with spin–orbit coupling, so its gap with that may be too wide.", "The crystal has moments on Pt, which has no U, and in our tests on such compounds so narrow a gap in r²SCAN+U was typically a seventh of HSE06's."], "on_the_method": {"known_error": "We have no test on magnets or on bands as narrow as its holes', whose masses depend strongly on the functional and the U, and whose real carriers often hop as small polarons."}}, "run_times": {"this_property": ["r²SCAN+U single point with band energies, 7 runs (36 atoms, 100 k-points, spin-polarised): from 30 s (bands at 2 k-points) to 5.5 min (bands at 320 k-points) on 16 vCPUs (AMD EPYC), summing to 20 min.", "BoltzTraP2, band interpolation and Boltzmann transport (36 atoms, 28 bands, 391 irreducible k-points): 15 s on 4 vCPUs (Intel Xeon).", "Together these used 5.2 vCPU-hours."]}}